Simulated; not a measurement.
{"series": "W on Mg's site in different crystals", "what_changes": "the host, in order of its band gap", "about": "These values are gathered from the members' own records, and the series may have further members that aren't given here. A pair of members is compared in the methods that have both. The methods disagree on it if two put it in opposite orders, each by more than any stated margin, and it's otherwise too close to tell if one is within that margin. Signs are counted likewise. A percentage is null where the mean size is within the margin. Agreement between methods doesn't show that they're right.", "quantities": [{"quantity": "the donor level, at which it stops being positive, in eV below the conduction-band bottom", "methods_and_checks": ["Each member is one guest atom in a supercell at one k-point, corrected for the cell's size, and usually by a larger cell in r²SCAN, which in narrow gaps has four. With VASP its structures were searched for in PBEsol and relaxed in r²SCAN, with rVV10 where that is named. The hybrids HSE06 and DD-RSH-CAM, in our DFT code, start mainly from those and from each other's, and r²SCAN's levels are set against HSE06's band edges, so the three aren't independent. Spin–orbit coupling is left out. Where an element has several sites, members may be on different ones. A value that isn't settled is left out, and the members' own records have further doubts. On 104 measured levels r²SCAN was 14% of the gap off on average, which passed our mark. It missed on 3d metals on a site and in Ge. On 105 measured levels HSE06 was 13% of the gap off on average, which passed our mark. It missed on 3d metals on a site, on interstitials and in Ge. On 98 measured levels DD-RSH-CAM was 16% of the gap off on average, which passed our mark. It missed on 3d metals on a site, on interstitials, in Ge, on single acceptors, on interstitial hydrogen and on 3d metals. The tests of the method as it's run here weren't blind: the calculation, and our rules for which values count, were refined after results on those cases had been seen, though nothing was fitted to them. In earlier blind tests against measurement, all three passed our mark on hydrogen and missed it on single donors, and r²SCAN passed it on 3d metals and missed it on single acceptors. A level in the gap is never negative, so the tally of signs says nothing here."], "members": [{"member": "MgZn7Se8 (F-43m)", "r²SCAN": 0.43, "HSE06": 0.51, "DD-RSH-CAM": 0.94}, {"member": "MgZn3Se4 (P-43m)", "r²SCAN": 0.49, "HSE06": 0.59, "DD-RSH-CAM": 1.02}, {"member": "Mg3CdTe4 (P-43m)", "r²SCAN+rVV10": 1.04, "HSE06": 1.19, "DD-RSH-CAM": 1.6}, {"member": "MgZnSe2 (P-4m2)", "r²SCAN+rVV10": 0.75, "HSE06": 0.78, "DD-RSH-CAM": 1.24}, {"member": "MgZnO2 (Pmc2_1)", "note": "It isn't settled in HSE06.", "r²SCAN": 0.02, "DD-RSH-CAM": 0.07}, {"member": "MgAl2O4 (Fd-3m)", "r²SCAN": 1.74, "HSE06": 1.76, "DD-RSH-CAM": 2.48}, {"member": "MgF2 (P4_2/mnm)", "r²SCAN": 1.84, "HSE06": 1.66, "DD-RSH-CAM": 3.05}], "agreement": {"margin": 0.05, "all methods": {"on_each_member's_sign": {"agree": 6, "disagree": 0, "too_close_to_tell": 1}, "on_each_pair's_order": {"agree": 18, "disagree": 1}}, "HSE06 against DD-RSH-CAM": {"on_each_member's_sign": {"agree": 6, "disagree": 0}, "on_each_pair's_order": {"agree": 14, "disagree": 1}, "mean_difference": -0.64, "mean_absolute_difference_as_percent_of_the_mean_size": 37.2, "mean_absolute_difference_in_changes_between_members_as_percent_of_their_mean_size": 37.9}, "r²SCAN against DD-RSH-CAM": {"on_each_member's_sign": {"agree": 4, "disagree": 0, "too_close_to_tell": 1}, "on_each_pair's_order": {"agree": 10, "disagree": 0}, "mean_difference": -0.608, "mean_absolute_difference_as_percent_of_the_mean_size": 40.2, "mean_absolute_difference_in_changes_between_members_as_percent_of_their_mean_size": 34.0}, "r²SCAN+rVV10 against DD-RSH-CAM": {"on_each_member's_sign": {"agree": 2, "disagree": 0}, "on_each_pair's_order": {"agree": 1, "disagree": 0}, "mean_difference": -0.525, "mean_absolute_difference_as_percent_of_the_mean_size": 37.0, "mean_absolute_difference_in_changes_between_members_as_percent_of_their_mean_size": 19.4}}}, {"quantity": "the acceptor level, at which it turns negative, in eV above the valence-band top", "methods_and_checks": ["Each member is one guest atom in a supercell at one k-point, corrected for the cell's size, and usually by a larger cell in r²SCAN, which in narrow gaps has four. With VASP its structures were searched for in PBEsol and relaxed in r²SCAN, with rVV10 where that is named. The hybrids HSE06 and DD-RSH-CAM, in our DFT code, start mainly from those and from each other's, and r²SCAN's levels are set against HSE06's band edges, so the three aren't independent. Spin–orbit coupling is left out. Where an element has several sites, members may be on different ones. A value that isn't settled is left out, and the members' own records have further doubts. On 104 measured levels r²SCAN was 14% of the gap off on average, which passed our mark. It missed on 3d metals on a site and in Ge. On 105 measured levels HSE06 was 13% of the gap off on average, which passed our mark. It missed on 3d metals on a site, on interstitials and in Ge. On 98 measured levels DD-RSH-CAM was 16% of the gap off on average, which passed our mark. It missed on 3d metals on a site, on interstitials, in Ge, on single acceptors, on interstitial hydrogen and on 3d metals. The tests of the method as it's run here weren't blind: the calculation, and our rules for which values count, were refined after results on those cases had been seen, though nothing was fitted to them. In earlier blind tests against measurement, all three passed our mark on hydrogen and missed it on single donors, and r²SCAN passed it on 3d metals and missed it on single acceptors. A level in the gap is never negative, so the tally of signs says nothing here."], "members": [{"member": "MgZn7Se8 (F-43m)", "note": "None was found in r²SCAN and HSE06.", "DD-RSH-CAM": 3.1}, {"member": "MgZn3Se4 (P-43m)", "note": "None was found in each method."}, {"member": "Mg3CdTe4 (P-43m)", "r²SCAN+rVV10": 2.47, "HSE06": 2.48, "DD-RSH-CAM": 2.76}, {"member": "MgZnSe2 (P-4m2)", "note": "None was found in HSE06.", "r²SCAN+rVV10": 2.89, "DD-RSH-CAM": 3.46}, {"member": "MgZnO2 (Pmc2_1)", "note": "None is counted, though there may be one, in each method."}, {"member": "MgAl2O4 (Fd-3m)", "note": "It is (0/−2) in HSE06 and DD-RSH-CAM.", "r²SCAN": 6.46, "HSE06": 6.43, "DD-RSH-CAM": 7.93}, {"member": "MgF2 (P4_2/mnm)", "note": "It is (0/−2) in each method.", "r²SCAN": 9.17, "HSE06": 9.2, "DD-RSH-CAM": 12.77}], "agreement": {"margin": 0.05, "all methods": {"on_each_member's_sign": {"agree": 4, "disagree": 0}, "on_each_pair's_order": {"agree": 4, "disagree": 0}}, "HSE06 against DD-RSH-CAM": {"on_each_member's_sign": {"agree": 3, "disagree": 0}, "on_each_pair's_order": {"agree": 3, "disagree": 0}, "mean_difference": -1.78, "mean_absolute_difference_as_percent_of_the_mean_size": 22.8, "mean_absolute_difference_in_changes_between_members_as_percent_of_their_mean_size": 32.9}, "r²SCAN+rVV10 against DD-RSH-CAM": {"on_each_member's_sign": {"agree": 2, "disagree": 0}, "on_each_pair's_order": {"agree": 1, "disagree": 0}, "mean_difference": -0.43, "mean_absolute_difference_as_percent_of_the_mean_size": 13.8, "mean_absolute_difference_in_changes_between_members_as_percent_of_their_mean_size": 40.0}, "r²SCAN against DD-RSH-CAM": {"on_each_member's_sign": {"agree": 2, "disagree": 0}, "on_each_pair's_order": {"agree": 1, "disagree": 0}, "mean_difference": -2.53, "mean_absolute_difference_as_percent_of_the_mean_size": 24.5, "mean_absolute_difference_in_changes_between_members_as_percent_of_their_mean_size": 44.0}}}, {"quantity": "formation energy from the elements at 0 K, with the Fermi level in mid-gap, in eV", "methods_and_checks": ["The guest comes from its element at 0 K, and any atom that it replaces returns to its own, so no compound limits their chemical potentials. The Fermi level is in the middle of HSE06's gap, and each method has its own lowest charge there. The elements have r²SCAN's structures and magnetic orders in each method, but for weak moments and moves worth under 0.05 eV, and any change that r²SCAN found in a larger supercell is added in each. Unless it's noted otherwise, the r²SCAN and rev-vdW-DF2 values are VASP's, shifted by our DFT code's difference from it on single points in r²SCAN. The HSE06 value comes from the same code and supercells as its levels, with no dispersion forces. The rev-vdW-DF2 value comes from single points in VASP on r²SCAN's structures and spins, at each charge within 0.5 eV of the lowest in r²SCAN. HSE06's and rev-vdW-DF2's formation energies haven't been checked against measurements."], "members": [{"member": "MgZn7Se8 (F-43m)", "note": "HSE06's value rests on elemental W, and a hybrid is poorly suited to a metal with partly filled d bands.", "r²SCAN": 5.06, "HSE06": 5.07, "rev-vdW-DF2": 5.11}, {"member": "MgZn3Se4 (P-43m)", "note": "HSE06's value rests on elemental W, and a hybrid is poorly suited to a metal with partly filled d bands.", "r²SCAN": 5.03, "HSE06": 5.04, "rev-vdW-DF2": 5.09}, {"member": "Mg3CdTe4 (P-43m)", "note": "HSE06's value rests on elemental W, and a hybrid is poorly suited to a metal with partly filled d bands.", "r²SCAN+rVV10": 5.52, "HSE06": 5.32, "rev-vdW-DF2": 5.62}, {"member": "MgZnSe2 (P-4m2)", "note": "The charge in mid-gap is +2 in r²SCAN+rVV10, +1 in HSE06, +2 in rev-vdW-DF2. HSE06's value rests on elemental W, and a hybrid is poorly suited to a metal with partly filled d bands.", "r²SCAN+rVV10": 5.28, "HSE06": 5.12, "rev-vdW-DF2": 5.25}, {"member": "MgZnO2 (Pmc2_1)", "note": "The charge in mid-gap is +2 in r²SCAN, +2 in HSE06, +3 in rev-vdW-DF2. HSE06's value rests on elemental W, and a hybrid is poorly suited to a metal with partly filled d bands. The shift of VASP's values is 0.37 eV downwards.", "r²SCAN": 3.31, "HSE06": 3.17, "rev-vdW-DF2": 3.44}, {"member": "MgAl2O4 (Fd-3m)", "note": "HSE06's value rests on elemental W, and a hybrid is poorly suited to a metal with partly filled d bands. The shift of VASP's values is 0.32 eV downwards.", "r²SCAN": 6.2, "HSE06": 6.23, "rev-vdW-DF2": 6.49}, {"member": "MgF2 (P4_2/mnm)", "note": "HSE06's value rests on elemental W, and a hybrid is poorly suited to a metal with partly filled d bands. The shift of VASP's values is 0.23 eV downwards.", "r²SCAN": 6.3, "HSE06": 6.1, "rev-vdW-DF2": 6.85}], "agreement": {"margin": 0.1, "all methods": {"on_each_member's_sign": {"agree": 7, "disagree": 0}, "on_each_pair's_order": {"agree": 17, "disagree": 1, "too_close_to_tell": 3}}, "rev-vdW-DF2 against HSE06": {"on_each_member's_sign": {"agree": 7, "disagree": 0}, "on_each_pair's_order": {"agree": 17, "disagree": 1, "too_close_to_tell": 3}, "mean_difference": 0.257, "mean_absolute_difference_as_percent_of_the_mean_size": 5.0, "mean_absolute_difference_in_changes_between_members_as_percent_of_their_mean_size": 24.0}, "r²SCAN against HSE06": {"on_each_member's_sign": {"agree": 5, "disagree": 0}, "on_each_pair's_order": {"agree": 8, "disagree": 0, "too_close_to_tell": 2}, "mean_difference": 0.058, "mean_absolute_difference_as_percent_of_the_mean_size": 1.5, "mean_absolute_difference_in_changes_between_members_as_percent_of_their_mean_size": 8.5}, "r²SCAN+rVV10 against HSE06": {"on_each_member's_sign": {"agree": 2, "disagree": 0}, "on_each_pair's_order": {"agree": 1, "disagree": 0}, "mean_difference": 0.18, "mean_absolute_difference_as_percent_of_the_mean_size": 3.4, "mean_absolute_difference_in_changes_between_members_as_percent_of_their_mean_size": 20.0}}}]}